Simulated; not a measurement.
{"formula": "ZrAu3Zn", "space_group": "C2/m", "property": "electric field gradients and quadrupole couplings", "method": {"name": "r²SCAN", "program": "dft", "known_error": "These runs use's own PAW data, which differ from the ground state's."}, "notes": ["The gradients are for atoms at rest. Vzz is the tensor's principal value of largest size. A coupling is the size of eQVzz/h, for the isotope's tabulated quadrupole moment Q (Stone, IAEA, INDC(NDS)-0833, 2021). A site's number counts its element's sites in the structure's order.", "Spin–orbit coupling is left out, which can move the gradients at and beside Au. In our tests it moved some heavy elements' by next to nothing, and Bi's in Bi₂Se₃ by over half."], "caution": "Some of these results are doubtful; see the notes after them.", "values": {"sites": {"Zr": {"Vzz_1e21_V_per_m2": -3.01, "asymmetry": 0.08, "isotope": "91Zr", "quadrupole_coupling_size_MHz": 12.8, "highest_NQR_line_MHz": 3.83}, "Au1": {"Vzz_1e21_V_per_m2": -5.64, "asymmetry": 0.87, "Vzz_axis": "along a (along its bonds to Au and Zr)", "isotope": "197Au", "quadrupole_coupling_size_MHz": 74.6, "highest_NQR_line_MHz": 41.7}, "Au2": {"Vzz_1e21_V_per_m2": -10.1, "asymmetry": 0.26, "Vzz_axis": "at 36° to its shortest bond (to Zn)", "isotope": "197Au", "quadrupole_coupling_size_MHz": 133, "highest_NQR_line_MHz": 67.3}, "Au3": {"Vzz_1e21_V_per_m2": -9.04, "asymmetry": 0.56, "Vzz_axis": "at 48° to its shortest bond (to Zn)", "isotope": "197Au", "quadrupole_coupling_size_MHz": 120, "highest_NQR_line_MHz": 62.8}, "Zn": {"Vzz_1e21_V_per_m2": -2.03, "asymmetry": 0.8, "isotope": "67Zn", "quadrupole_coupling_size_MHz": 6.0, "highest_NQR_line_MHz": 1.64}}}, "structure": {"cell": {"a": 14.506, "b": 4.921, "c": 4.959, "beta": 92.46}, "sites": [["Zr", "4i", 0.1503, 0, 0.2718], ["Au", "4i", 0.051, 0, 0.7573], ["Au", "4i", 0.2496, 0, 0.7864], ["Au", "4i", 0.4483, 0, 0.7488], ["Zn", "4i", 0.3579, 0, 0.2597]], "relaxed_in": "r²SCAN", "starting_structure": "a calculated one from the Alexandria database"}, "ground_state": {"method": "r²SCAN", "program": "dft", "energy_above_hull_meV_per_atom": 13, "magnetic_order": "none"}, "notes_on_the_results": {"notes": ["By Löwdin's projections in the DFT code, Au1's d orbitals hold 9.64 electrons, and dxy + dx²−y² − (dxz + dyz)/2 − dz² is +0.05, with z along the axis of Vzz; Au2's d orbitals hold 9.60 electrons, and dxy + dx²−y² − (dxz + dyz)/2 − dz² is 0.00, with z along the axis of Vzz; Au3's d orbitals hold 9.69 electrons, and dxy + dx²−y² − (dxz + dyz)/2 − dz² is +0.01, with z along the axis of Vzz. These counts move charge from anions to cations, so they compare only between sites with like neighbours, and to about 0.03 electron. A positive imbalance makes Vzz more positive, but uneven p orbitals, which aren't counted, often outweigh it.", "The gradient at Au1, Au2 and Au3 is less sure than the known error says. Those of linear gold(I) were 11 to 38% too small, and those of square-planar gold(III) up to 1.9 mm/s off, most of all where the measured one is near zero.", "At Zr and Zn, a coarser mesh of k-points may change the gradient by up to a quarter, or by 0.04 × 10²¹ V/m² where it is small.", "Where the asymmetry is near 1, Vzz's sign and axis say little.", "The remaining notes are on the crystal's structure and ground state.", "The crystal's relaxation began in space group P-1 with 10 atoms in the primitive cell, and ended within 0.03 Å of the higher symmetry of space group C2/m."]}, "run_times": {"this_property": ["r²SCAN single point with electric field gradients (10 atoms, 2,268 k-points): 2.7 min on 16 vCPUs (Intel Xeon).", "r²SCAN single point with electric field gradients on a coarser k-mesh as a check (10 atoms, 1,078 k-points): 96 s on 16 vCPUs (Intel Xeon).", "r²SCAN single point (10 atoms, 490 k-points): 60 s on 16 vCPUs (Intel Xeon).", "Together these used 85 vCPU-minutes."]}}